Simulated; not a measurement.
{"formula": "Tl2Ba2CaCu2O8", "space_group": "I4/mmm", "property": "plasma frequency and Fermi velocity", "method": {"name": "r²SCAN+U (U = 3 eV on Cu)", "program": "The DFT code and BoltzTraP2 26.3.1", "known_error": "In our tests on 28 metals, its plasma frequencies missed the measured ones by 13% in the median and were mostly too high, most of all in the magnets Fe and FeSn, at 1.7 and 2.6 times the measured."}, "notes": ["BoltzTraP2 interpolated the bands from 242 irreducible k-points. The sums over the Fermi surface are at 300 K, without spin–orbit coupling. The plasma frequency is Drude's, unscreened. All electrons are taken to have one mean free path λ, which isn't calculated. Correlations that make electrons heavier are left out.", "These figures depend on the U, and this method can leave a real Mott insulator metallic.", "These are the figures of the magnetic order that is given, and can change much with that order.", "The remaining notes are on the crystal's structure and ground state.", "r²SCAN+U can choose the wrong magnetic order, or give one to a crystal that really has none."], "caution": "Some of these results are doubtful; see the notes after them.", "structure": {"cell": {"a": 3.917, "c": 30.105}, "sites": [["Tl", "4e", 0, 0, 0.2871], ["Ba", "4e", 0, 0, 0.1145], ["Ca", "2a", 0, 0, 0], ["Cu", "4e", 0, 0, 0.4495], ["O", "4d", 0, 0.5, 0.25], ["O", "4e", 0, 0, 0.356], ["O", "8g", 0, 0.5, 0.0514]], "relaxed_in": "r²SCAN+U (U = 3 eV on Cu)", "starting_structure": "a calculated one from the Materials Project"}, "values": {"plasma_frequency_eV": 1.0, "rms_fermi_velocity_1e5_m_per_s": 2.74, "resistivity_times_mean_free_path_1e-16_ohm_m2": 144, "lowest_plasma_frequency_eV": 0.11, "highest_plasma_frequency_eV": 1.23, "resistivity_times_mean_free_path_along_best_axis_1e-16_ohm_m2": 96.6, "resistivity_times_mean_free_path_along_worst_axis_1e-16_ohm_m2": null}, "ground_state": {"method": "r²SCAN+U", "program": "dft", "energy_above_hull_meV_per_atom": 28, "magnetic_order": "antiferromagnetic"}, "notes_on_the_results": {"notes": ["The plasma frequency is 1.23 eV in the ab plane and 0.11 along c, with a root mean square of 1.00. On their own k-mesh, these sums have 0.079 states per eV and atom at the Fermi level.", "The resistivity times λ is 96.6 × 10⁻¹⁶ Ω m² in the ab plane and 17000 along c, with a harmonic mean of 144. A product of over 999 isn't given as a value, since it is only rough, and the k-mesh's noise can make it far too low.", "A plasma frequency under 0.2 eV may be mostly the k-mesh's noise.", "The remaining notes are on the crystal's structure and ground state.", "Another structure of this formula, one from the Materials Project in space group I4/mmm too but with its atoms arranged differently, lies 26 meV per atom below the crystal.", "The crystal comes out as a metal with its U, which suits insulators: a U favours moments, and an order of charges or orbitals that would open a gap can be missed."]}, "run_times": {"this_property": ["r²SCAN+U single point with band energies, 5 runs (30 atoms, 196 k-points, spin-polarised): from 64 s (bands at 48 k-points) to 5.0 min (bands at 320 k-points) on 16 vCPUs (AMD EPYC), summing to 14 min.", "BoltzTraP2, band interpolation and Boltzmann transport, 3 runs (30 atoms, 6 bands): from 2 s (48 irreducible k-points) to 2 s (242 irreducible k-points) on 4 vCPUs (AMD EPYC), summing to 6 s.", "Together these used 3.9 vCPU-hours."]}}